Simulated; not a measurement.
{"formula": "RbYGeS3", "space_group": "P2_1/m", "property": "refractive index and optical absorption", "method": {"name": "r²SCAN+rVV10 by independent particles, moved to HSE06's gap, without excitons, local fields, phonons or spin–orbit coupling", "program": "dft", "known_error": "In our tests on 54 crystals with direct gaps over 1.2 eV, it missed the refractive index measured below the gap by 3% on average, while Abbe numbers were about a quarter too high, and absorption near the edge was often only half the measured."}, "notes": ["The onsets share the error of HSE06's gap. In our tests on 150 semiconductors to which it gave 1 to 4 eV, HSE06 missed the measured gap by 0.3 eV on average, and was up to about 1 eV too narrow in ionic ones.", "The remaining notes are on the crystal's structure and ground state.", "The gap in r²SCAN+rVV10 is typically 20 to 30% too narrow, by our tests."], "caution": "Some of these results are doubtful; see the notes after them.", "structure": {"cell": {"a": 8.408, "b": 3.882, "c": 10.787, "beta": 109.69}, "sites": [["Rb", "2e", 0.238, 0.25, 0.2803], ["Y", "2e", 0.638, 0.25, 0.1544], ["Ge", "2e", 0.1314, 0.25, 0.5605], ["S", "2e", 0.1137, 0.25, 0.7695], ["S", "2e", 0.5992, 0.25, 0.8959], ["S", "2e", 0.6723, 0.25, 0.4184]], "relaxed_in": "r²SCAN+rVV10", "starting_structure": "a calculated one from the Open Quantum Materials Database"}, "values": {"refractive_index_at_long_wavelengths": 2.43, "electronic_permittivity": 5.93, "refractive_index_at_589_nm": 2.71, "refractive_index_at_589_nm_by_polarisation": {"at 20° from c": 2.34, "at 40° from a": 2.59, "along b": 3.19}, "birefringence_at_long_wavelengths": 0.432, "birefringence_at_589_nm": 0.847, "abbe_number": null, "onset_of_direct_absorption_at_1_per_μm_eV": 1.88, "onset_above_band_gap_eV": 0.13, "onset_of_direct_absorption_at_10_per_μm_eV": 2.64, "direct_absorption_at_589_nm_per_μm": 4.2, "efficiency_of_an_ideal_solar_cell_0.5_μm_thick_by_direct_absorption_percent": 22.4}, "ground_state": {"method": "r²SCAN+rVV10", "program": "dft", "energy_above_hull_meV_per_atom": 48, "magnetic_order": "none"}, "notes_on_the_results": {"notes": ["Every transition is moved up by 0.39 eV, which makes the least direct gap 1.85 eV, as in HSE06. The band gap in HSE06 is 1.74 eV, and without phonons nothing is absorbed between the two.", "The transition across r²SCAN+rVV10's least direct gap, at Γ, is weak: its Kane energy 2|p|²/m is 0.43 eV, as a mean over polarisations. The first transition at that point whose mean Kane energy is 1 eV or more lies 1.28 eV higher.", "Some polarisation reaches 1 per μm at 1.85 eV, and at 2.98 eV all of them do, a spread of 1.14 eV. The first polarisation lies at 33° from a and the last at 4° from c, 81° apart.", "Up to 9 eV, the mean ε₂, smoothed by 0.1 eV, has 6 peaks, of which the lowest in energy and the most prominent are 0.91 at 2.1 eV, 5.9 at 2.8 eV, 6.9 at 4.7 eV and 7.6 at 7.1 eV.", "Light of 589 nm lies above the direct gap, so the index there is the real part of a complex one, which we haven't tested and which can change fast with the wavelength. The mean index rises by 0.3567 from 656 to 486 nm, for an Abbe number of 4.8, which doesn't count, since the crystal absorbs at or near those wavelengths.", "Sunlight (AM1.5G) offers 21.3 mA/cm² above the band gap of 1.74 eV, of which a film 500 nm thick on a mirror, with no reflection at its front, absorbs 16.9 by direct transitions. With only the radiative loss of a perfect absorber with that gap, a film's efficiency would be 22.4%."]}, "run_times": {"this_property": ["HSE06 single point with band energies, 2 runs (12 atoms, 48 k-points): 26 s (bands at 1 k-point) and 29 s (bands at 3 k-points) on 16 vCPUs (Intel Xeon).", "r²SCAN+rVV10 single point with independent-particle optics (12 atoms, 48 k-points, 122 bands, k·p interpolation between the k-points): 1.8 min on 4 vCPUs (Intel Xeon).", "r²SCAN+rVV10 single point with independent-particle optics (12 atoms, 48 k-points, 1 k-point for the optics, 29 empty bands): 51 s on 4 vCPUs (Intel Xeon).", "Together these used 25 vCPU-minutes."]}}